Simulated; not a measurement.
{"material": "amorphous SiO₂/largely crystalline HfO₂ with an oxide layer of 75% Te and 25% Ga", "family": "dipole layers between amorphous silica and largely crystalline hafnia", "design": {"dopant": "Ga", "codopant": "Te", "share": 75}, "added_cations_1e14_per_cm2": {"Ga": 1.81, "Te": 5.44}, "method": "Learned potentials made this structure. NEP89 quenched the two films, and PET-MAD relaxed them, and then, with every mass set to 25 u, melted the middle of the stack at 5000 K, held it at 3200 K for 4.5 ps, cooled it to 1400 K in 9 ps and then to 100 K, and relaxed it. r²SCAN at 500 eV (PAW, Γ point, dipole correction) then relaxed it for up to 12 steps, towards 0.12 eV/Å. Atoms tagged 0 stayed where the potentials put them, and those tagged 2 moved as one body. The undoped stacks' and crystalline oxides' values were calculated beforehand in the DFT code, with the same PAW files. A threshold shift is the vacuum step of a blank, which is the same stack with a layer of HfO₂, less this stack's.", "check_against_measurements": "This method missed its check: for six elements, differences between mean shifts were 0.32 V off, where 0.25 was allowed and predicting no change gives 0.44. That supports a large change's direction, and not its size. The other quantities are unchecked. No measured shift was compared for Ga. No measured shift was compared for Te.", "limits": "There is no silicon channel, gate metal or fixed charge, and the layer was put at the interface by hand. The potentials have no explicit long-range electrostatics. PET-MAD's energies favour large dipoles more than r²SCAN's do, so it probably exaggerates differences between layers. The slab's free faces can set its gap. The melt's height is fixed by an assumed volume for each oxide, which the added thickness mostly repeats.", "note": "This is one small glass. Its step scatters from glass to glass by 0.6 to 1.2 V, depending on the layer, so only the mean of many is a prediction. A state's shares are as the DFT code divides it among the atoms, and another division would give other shares.", "zero_of_the_shifts": "The blank only adds HfO₂ to HfO₂, which should shift nothing, yet its vacuum step lies 0.26 ± 0.05 V from that of the stack with no layer, for an unknown cause. So the zero of these shifts is unsure by about that much, and those from the blank were mostly more negative than the measured ones.", "threshold_shift_of_all_cells_V": {"mean": -0.64, "standard_error": 0.068, "cells": 127, "mean_from_the_stack_with_no_layer": -0.374}, "r2SCAN": {"vacuum_step_hafnia_less_silica_eV": -0.99, "slab_gap_eV": 2.921, "highest_filled_state_shares": {"Si": 0.0, "O": 0.77, "Hf": 0.04, "Te": 0.19, "Ga": 0.0}, "lowest_empty_state_shares": {"Si": 0.01, "O": 0.43, "Hf": 0.03, "Te": 0.52, "Ga": 0.01}, "threshold_shift_V": -1.093, "largest_force_left_eV_per_angstrom": 0.076, "dopants": {"Ga": {"effective_coordination_number": 3.86, "oxygen_bond_angstrom": 1.845, "share_of_its_oxygens_on_Si": 0.5, "share_of_its_oxygens_on_Hf": 0.5}, "Te": {"effective_coordination_number": 3.39, "oxygen_bond_angstrom": 1.94, "share_of_its_oxygens_on_Si": 0.17, "share_of_its_oxygens_on_Hf": 0.61}}, "Si_O_Si_bridges": 44, "oxygens_on_one_Si": 8, "O_O_bonds": 0}, "structure_from_the_learned_potentials": {"cell_angstrom": [10.5, 10.5, 30.0], "elements": "Si Si Si O O Si O Si O O O O O Si O Si O Si O O O Si O O Si O O O O O Si Si Si O Si Si O Si O O O O Si O Si O O O O O Si Si O O O Si Si O O O Si O O Si O O O O O O O O Hf O O O Hf O O O O O O O O O O O Hf Hf O O O O Hf O Hf Hf Hf Hf Hf O O O O Hf O Hf O Hf Hf O O O O Hf O O Hf O Hf Hf Hf O O Hf Hf O Hf Hf O O O O Hf O O O O O O O O O O O Te O Te Te O Ga Te O O O O O O Te O Te O O O O Ga", "tags": "10000010011110101010001000001111110011000001101000111111111011110110100012221221221222211111122111212121121212221121112221122111221221211122122111111111111111111111111", "positions_angstrom": [[4.541, 6.746, 12.062], [4.351, 6.326, 8.957], [2.448, 8.462, 8.108], [2.838, 4.144, 6.268], [7.627, 9.33, 5.41], [5.653, 1.527, 7.857], [5.133, 0.756, 9.15], [7.677, 0.293, 6.104], [6.146, 0.677, 6.538], [4.284, 7.673, 16.904], [6.922, 4.047, 10.547], [3.996, 6.402, 10.557], [3.88, 8.12, 12.668], [7.079, 5.138, 6.21], [9.123, 0.939, 9.766], [1.261, 4.443, 6.518], [1.736, 3.876, 10.558], [0.442, 7.311, 6.458], [3.842, 10.105, 11.08], [1.574, 8.473, 6.724], [0.241, 3.421, 5.716], [9.214, 2.897, 6.033], [8.123, 0.74, 13.384], [8.537, 1.519, 5.374], [8.112, 7.9, 6.04], [5.745, 7.101, 8.798], [7.882, 7.853, 7.661], [10.353, 6.924, 7.909], [2.331, 2.155, 12.436], [7.692, 9.836, 11.262], [0.118, 7.529, 9.39], [9.141, 10.004, 10.527], [8.296, 4.914, 10.795], [9.567, 4.108, 10.13], [7.291, 6.694, 8.65], [4.309, 4.074, 6.946], [5.703, 10.058, 12.972], [6.952, 0.348, 12.31], [3.362, 9.729, 8.456], [4.557, 2.524, 7.258], [8.149, 4.062, 5.648], [8.451, 0.153, 7.522], [8.473, 1.536, 8.391], [9.468, 8.602, 9.805], [3.686, 0.273, 9.638], [7.405, 5.312, 7.802], [1.45, 8.441, 9.378], [3.285, 7.091, 8.022], [7.002, 2.208, 8.46], [9.685, 7.836, 5.606], [4.159, 9.715, 12.6], [2.151, 1.284, 13.791], [8.091, 6.347, 10.001], [4.06, 5.562, 13.113], [6.056, 3.844, 12.937], [5.908, 3.187, 11.468], [2.773, 2.714, 10.972], [10.29, 10.129, 11.697], [0.684, 8.205, 14.145], [4.376, 4.826, 8.381], [5.129, 4.667, 13.976], [4.621, 3.616, 15.042], [0.653, 0.592, 13.955], [0.568, 4.624, 9.71], [0.984, 4.418, 8.137], [2.681, 1.53, 9.842], [3.202, 0.018, 13.651], [9.368, 2.627, 7.631], [6.413, 1.66, 11.566], [7.318, 6.586, 5.476], [1.026, 5.926, 5.88], [5.529, 4.662, 6.02], [0.995, 10.034, 20.435], [3.883, 6.385, 22.804], [6.37, 1.139, 24.563], [3.883, 9.885, 22.806], [1.08, 2.894, 20.409], [6.412, 6.386, 22.606], [1.165, 6.381, 22.627], [2.373, 4.512, 20.669], [6.369, 4.636, 24.56], [3.57, 1.131, 24.624], [8.148, 3.412, 19.57], [8.81, 8.133, 24.626], [1.124, 4.632, 24.583], [6.37, 8.142, 24.556], [9.139, 2.878, 22.812], [9.251, 0.257, 15.77], [6.584, 9.912, 20.519], [3.947, 0.964, 19.215], [5.172, 8.09, 20.902], [10.428, 4.638, 21.063], [9.936, 8.144, 16.579], [6.412, 9.892, 22.602], [2.422, 6.382, 24.207], [3.989, 1.374, 17.15], [1.053, 6.203, 20.459], [5.369, 2.9, 16.777], [10.257, 1.13, 23.107], [9.038, 7.626, 18.589], [7.663, 9.883, 24.191], [0.338, 8.122, 20.986], [1.166, 9.883, 22.626], [7.666, 7.092, 17.194], [1.146, 1.109, 17.759], [2.421, 2.881, 24.206], [6.873, 4.292, 17.022], [10.254, 4.63, 23.109], [7.677, 0.964, 20.44], [7.662, 6.383, 24.193], [2.421, 9.882, 24.207], [9.139, 9.881, 22.81], [7.741, 8.353, 20.064], [8.519, 5.238, 12.359], [6.414, 2.881, 22.604], [4.174, 8.141, 19.003], [2.181, 2.204, 15.1], [5.309, 9.893, 18.9], [7.662, 2.879, 24.193], [3.57, 8.132, 24.623], [5.001, 4.635, 23.087], [6.044, 6.092, 16.853], [6.661, 6.45, 20.523], [1.167, 2.876, 22.624], [3.885, 2.884, 22.808], [0.262, 10.071, 17.022], [6.628, 2.665, 20.498], [2.06, 9.35, 16.475], [5.0, 8.136, 23.085], [5.002, 1.135, 23.087], [8.984, 2.423, 17.218], [1.126, 8.134, 24.584], [8.808, 4.629, 24.624], [5.779, 4.634, 20.957], [10.255, 8.133, 23.109], [2.879, 6.537, 19.318], [10.191, 9.503, 18.819], [10.45, 1.173, 20.976], [1.126, 1.134, 24.584], [8.812, 1.129, 24.625], [8.566, 7.486, 14.185], [9.14, 6.382, 22.814], [3.569, 4.634, 24.622], [2.673, 3.142, 18.567], [6.138, 6.901, 12.097], [2.74, 9.492, 19.415], [2.898, 7.962, 15.53], [5.57, 6.564, 18.838], [3.778, 4.677, 19.209], [9.789, 9.842, 13.541], [0.129, 6.485, 18.741], [2.323, 2.16, 16.909], [10.204, 6.903, 15.173], [4.34, 3.205, 11.02], [1.72, 6.576, 15.972], [5.4, 2.549, 18.884], [2.378, 1.258, 20.42], [0.503, 6.189, 10.224], [6.688, 1.625, 15.874], [9.056, 4.206, 18.168], [4.324, 4.777, 17.276], [8.462, 1.991, 15.448], [8.278, 5.958, 19.576], [5.118, 1.076, 20.955], [0.21, 3.532, 18.733], [6.155, 5.793, 14.688], [7.424, 6.389, 13.275]]}, "structure_after_r2SCAN": {"cell_angstrom": [10.5, 10.5, 30.0], "elements": "Si Si Si O O Si O Si O O O O O Si O Si O Si O O O Si O O Si O O O O O Si Si Si O Si Si O Si O O O O Si O Si O O O O O Si Si O O O Si Si O O O Si O O Si O O O O O O O O Hf O O O Hf O O O O O O O O O O O Hf Hf O O O O Hf O Hf Hf Hf Hf Hf O O O O Hf O Hf O Hf Hf O O O O Hf O O Hf O Hf Hf Hf O O Hf Hf O Hf Hf O O O O Hf O O O O O O O O O O O Te O Te Te O Ga Te O O O O O O Te O Te O O O O Ga", "tags": "10000010011110101010001000001111110011000001101000111111111011110110100012221221221222211111122111212121121212221121112221122111221221211122122111111111111111111111111", "positions_angstrom": [[4.51, 6.707, 12.064], [4.351, 6.326, 8.957], [2.448, 8.462, 8.108], [2.838, 4.144, 6.268], [7.627, 9.33, 5.41], [5.653, 1.527, 7.857], [5.115, 0.769, 9.148], [7.677, 0.293, 6.104], [6.146, 0.677, 6.538], [4.282, 7.545, 16.926], [6.864, 4.041, 10.515], [3.981, 6.374, 10.551], [3.835, 8.089, 12.636], [7.079, 5.138, 6.21], [9.13, 0.939, 9.76], [1.261, 4.443, 6.518], [1.681, 3.855, 10.572], [0.442, 7.311, 6.458], [3.808, 10.093, 11.061], [1.574, 8.473, 6.724], [0.241, 3.421, 5.716], [9.214, 2.897, 6.033], [8.068, 0.724, 13.36], [8.537, 1.519, 5.374], [8.112, 7.9, 6.04], [5.745, 7.101, 8.798], [7.882, 7.853, 7.661], [10.353, 6.924, 7.909], [2.285, 2.11, 12.428], [7.661, 9.84, 11.22], [0.112, 7.525, 9.392], [9.122, 9.996, 10.513], [8.249, 4.888, 10.771], [9.526, 4.102, 10.09], [7.291, 6.694, 8.65], [4.309, 4.074, 6.946], [5.664, 10.029, 12.934], [6.912, 0.336, 12.282], [3.362, 9.729, 8.456], [4.557, 2.524, 7.258], [8.149, 4.062, 5.648], [8.451, 0.153, 7.522], [8.473, 1.536, 8.391], [9.455, 8.598, 9.778], [3.668, 0.282, 9.631], [7.405, 5.312, 7.802], [1.451, 8.427, 9.378], [3.285, 7.091, 8.022], [7.002, 2.208, 8.46], [9.685, 7.836, 5.606], [4.122, 9.682, 12.573], [2.099, 1.224, 13.775], [8.074, 6.342, 10.007], [4.021, 5.523, 13.115], [6.019, 3.82, 12.909], [5.859, 3.169, 11.44], [2.723, 2.692, 10.973], [10.27, 10.077, 11.681], [0.609, 8.2, 14.057], [4.376, 4.826, 8.381], [5.084, 4.605, 13.968], [4.606, 3.52, 15.017], [0.6, 0.534, 13.92], [0.537, 4.615, 9.705], [0.984, 4.418, 8.137], [2.643, 1.524, 9.823], [3.161, -0.03, 13.631], [9.368, 2.627, 7.631], [6.358, 1.642, 11.529], [7.318, 6.586, 5.476], [1.026, 5.926, 5.88], [5.529, 4.662, 6.02], [1.023, 9.837, 20.432], [3.951, 6.186, 22.807], [6.438, 0.94, 24.566], [3.951, 9.686, 22.809], [1.085, 2.703, 20.397], [6.481, 6.186, 22.609], [1.234, 6.182, 22.63], [2.381, 4.319, 20.663], [6.438, 4.437, 24.563], [3.639, 0.932, 24.627], [8.086, 3.237, 19.475], [8.878, 7.934, 24.629], [1.193, 4.433, 24.586], [6.438, 7.942, 24.559], [9.208, 2.679, 22.815], [9.23, 0.152, 15.735], [6.629, 9.723, 20.52], [3.991, 0.76, 19.186], [5.216, 7.894, 20.909], [10.443, 4.451, 21.064], [9.949, 8.005, 16.54], [6.48, 9.693, 22.605], [2.49, 6.183, 24.21], [3.964, 1.226, 17.128], [1.068, 6.007, 20.458], [5.358, 2.758, 16.747], [10.326, 0.931, 23.11], [9.077, 7.449, 18.576], [7.731, 9.684, 24.194], [0.366, 7.93, 20.984], [1.235, 9.684, 22.629], [7.689, 6.923, 17.185], [1.102, 0.988, 17.736], [2.49, 2.682, 24.209], [6.859, 4.149, 16.964], [10.323, 4.431, 23.112], [7.702, 0.78, 20.432], [7.731, 6.184, 24.196], [2.49, 9.683, 24.21], [9.207, 9.682, 22.813], [7.78, 8.166, 20.044], [8.475, 5.174, 12.338], [6.483, 2.682, 22.607], [4.203, 7.954, 19.045], [2.143, 2.127, 15.095], [5.34, 9.694, 18.897], [7.731, 2.68, 24.196], [3.638, 7.933, 24.626], [5.069, 4.436, 23.09], [6.056, 5.958, 16.848], [6.704, 6.246, 20.516], [1.235, 2.677, 22.627], [3.954, 2.684, 22.811], [0.227, 9.949, 17.018], [6.632, 2.475, 20.481], [2.049, 9.266, 16.466], [5.068, 7.937, 23.088], [5.07, 0.936, 23.09], [8.988, 2.278, 17.173], [1.194, 7.935, 24.587], [8.877, 4.43, 24.627], [5.841, 4.44, 20.956], [10.324, 7.934, 23.112], [2.895, 6.346, 19.317], [10.214, 9.332, 18.81], [10.495, 0.974, 20.974], [1.194, 0.935, 24.587], [8.88, 0.93, 24.628], [8.545, 7.366, 14.193], [9.208, 6.183, 22.817], [3.637, 4.435, 24.625], [2.632, 3.033, 18.519], [6.103, 6.867, 12.114], [2.758, 9.292, 19.415], [2.965, 7.929, 15.542], [5.598, 6.386, 18.84], [3.769, 4.499, 19.19], [9.76, 9.764, 13.505], [0.167, 6.318, 18.732], [2.303, 2.028, 16.899], [10.22, 6.829, 15.086], [4.284, 3.192, 11.016], [1.766, 6.534, 15.816], [5.404, 2.356, 18.853], [2.409, 1.085, 20.359], [0.477, 6.179, 10.223], [6.688, 1.494, 15.859], [9.051, 4.047, 18.135], [4.314, 4.63, 17.277], [8.448, 1.88, 15.411], [8.319, 5.76, 19.548], [5.149, 0.885, 20.942], [0.17, 3.375, 18.755], [6.11, 5.721, 14.686], [7.38, 6.306, 13.276]]}, "run_times": ["melt and quench of 2 cells with the learned potential PET-MAD, 64 runs (167 atoms): 2,304 to 5,700 s each on 4 vCPUs (AMD EPYC, Intel Xeon).", "r²SCAN relaxation, 128 runs (167 atoms): 124 to 1,288 s each on 16 vCPUs (AMD EPYC, Intel Xeon).", "HSE06 single point, 3 runs (167 atoms): 437 to 602 s each on 16 vCPUs (AMD EPYC)."]}